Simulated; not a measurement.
{"formula": "LiSr2BiO", "space_group": "P4/mmm", "property": "refractive index and optical absorption", "method": {"name": "r²SCAN by independent particles, moved to HSE06's gap, without excitons, local fields, phonons or spin–orbit coupling", "program": "dft", "known_error": "In our test on PbTe, whose gap spin–orbit coupling nearly closes, this method falsely made it a solar cell of 28% efficiency."}, "notes": ["If p, d or f levels of Bi form a band edge, spin–orbit coupling mixes them, which can brighten a weak or forbidden transition, though not one that parity forbids, and can shrink the spread between polarisations.", "The onsets share the error of HSE06's gap. In our tests on 56 compounds of Tl, Pb or Bi, HSE06 without spin–orbit coupling missed the measured gap by 0.5 eV on average, and was usually too wide.", "The remaining notes are on the crystal's structure and ground state.", "Without spin–orbit coupling, the gap in r²SCAN of a compound of Pb, Bi or Po can be far wider than the real one, as it is in PbTe and Bi₂Te₃.", "With spin–orbit coupling a gap in r²SCAN is usually too narrow, so it needn't be nearer the real one than the gap without."], "caution": "Some of these results are doubtful; see the notes after them.", "values": {"refractive_index_at_long_wavelengths": 2.88, "electronic_permittivity": 8.31, "refractive_index_at_589_nm": 3.2, "refractive_index_at_589_nm_by_polarisation": {"across c": 3.3, "along c": 3.0}, "birefringence_at_long_wavelengths": 0.256, "birefringence_at_589_nm": 0.307, "abbe_number": null, "onset_of_direct_absorption_at_1_per_μm_eV": 0.69, "onset_above_band_gap_eV": 0.21, "onset_of_direct_absorption_at_10_per_μm_eV": 2.0, "direct_absorption_at_589_nm_per_μm": 12, "efficiency_of_an_ideal_solar_cell_0.5_μm_thick_by_direct_absorption_percent": 11.8}, "structure": {"cell": {"a": 5.121, "c": 4.581}, "sites": [["Li", "1a", 0, 0, 0], ["Sr", "2e", 0, 0.5, 0.5], ["Bi", "1c", 0.5, 0.5, 0], ["O", "1b", 0, 0, 0.5]], "relaxed_in": "r²SCAN", "starting_structure": "a calculated one from the Alexandria database"}, "ground_state": {"method": "r²SCAN", "program": "dft", "energy_above_hull_meV_per_atom": 70, "magnetic_order": "none"}, "notes_on_the_results": {"notes": ["Spin–orbit coupling takes much of HSE06's gap, so this spectrum, which lacks it, may be far from the real one.", "Every transition is moved up by 0.17 eV, which makes the least direct gap 0.48 eV, as in HSE06. That is also its band gap.", "The transition across r²SCAN's least direct gap, at Γ, is weak: its Kane energy 2|p|²/m is 0.90 eV, as a mean over polarisations (0.00 across c and 2.7 along c). The first transition at that point whose mean Kane energy is 1 eV or more lies 0.78 eV higher.", "Some polarisation reaches 1 per μm at 0.51 eV, and at 1.31 eV all of them do, a spread of 0.80 eV. By axis, it is first reached at 1.31 eV across c and 0.51 eV along c.", "Up to 7 eV, the mean ε₂, smoothed by 0.1 eV, has peaks of 12 at 3.8 eV and 11 at 4.6 eV.", "Light of 589 nm lies above the direct gap, so the index there is the real part of a complex one, which we haven't tested and which can change fast with the wavelength. The mean index doesn't rise from 656 nm to 486, where it is 3.14 and 2.95, so it has no Abbe number.", "Sunlight (AM1.5G) offers 66.8 mA/cm² above the band gap of 0.48 eV, of which a film 500 nm thick on a mirror, with no reflection at its front, absorbs 58.2. With only the radiative loss of a perfect absorber with that gap, a film's efficiency would be 11.8%.", "Spin–orbit coupling, which is left out, narrows the least direct gap by 0.38 eV, and may move the onsets by as much. A solar cell's efficiency could be far from this one.", "Spin–orbit coupling may invert these bands, which would make this spectrum's edge false."]}, "run_times": {"this_property": ["HSE06 single point (5 atoms, 128 k-points): 13 s on 16 vCPUs (Intel Xeon).", "r²SCAN single point with independent-particle optics (5 atoms, 250 k-points, 55 bands, k·p interpolation between the k-points): 32 s on 4 vCPUs (Intel Xeon).", "r²SCAN single point with independent-particle optics (5 atoms, 250 k-points, 1 k-point for the optics, 17 empty bands): 9 s on 4 vCPUs (Intel Xeon).", "Together these used 6.2 vCPU-minutes."]}}